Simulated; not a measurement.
{"formula": "C19H12N2O2", "space_group": "C222_1", "property": "spin–orbit splittings at the band edges", "method": {"name": "r²SCAN with spin–orbit coupling", "program": "dft", "known_error": "In our tests on 11 semiconductors with no atom heavier than tellurium, r²SCAN's split-off energies were typically 5% under the measured ones (in Carrier and Wei, arXiv:cond-mat/0403409), while its gaps are usually too narrow, and its spin splittings have had only one test against measurement (Sakano et al., arXiv:1205.3005)."}, "notes": ["The bands, and so the gap, were made self-consistent with spin–orbit coupling, with no atom moved.", "The remaining notes are on the crystal's structure and ground state.", "In a crystal of molecules, the gap in r²SCAN+rVV10 was typically 35 to 45% narrower than by G₀W₀ in our tests."], "structure": {"cell": {"a": 3.772, "b": 22.708, "c": 15.586}, "sites": [["C", "4b", 0, 0.1672, 0.25], ["C", "8c", 0.0067, 0.3173, 0.35], ["C", "8c", 0.0451, 0.366, 0.2042], ["C", "8c", 0.0569, 0.3226, 0.0617], ["C", "8c", 0.1304, 0.2579, 0.325], ["C", "8c", 0.1323, 0.0751, 0.1844], ["C", "8c", 0.1387, 0.1361, 0.181], ["C", "8c", 0.1734, 0.4183, 0.1677], ["C", "8c", 0.1864, 0.3744, 0.0273], ["C", "8c", 0.2527, 0.0777, 0.581], ["H", "8c", 0.0109, 0.2849, 0.0208], ["H", "8c", 0.1441, 0.0371, 0.5555], ["H", "8c", 0.2258, 0.4559, 0.2086], ["H", "8c", 0.2433, 0.0495, 0.1318], ["H", "8c", 0.2435, 0.3767, 0.9592], ["H", "8c", 0.253, 0.1588, 0.1268], ["O", "8c", 0.1884, 0.2712, 0.8739], ["N", "4b", 0, 0.0443, 0.25], ["N", "4b", 0, 0.2306, 0.25]], "relaxed_in": "r²SCAN+rVV10", "starting_structure": "a measured one from the Crystallography Open Database"}, "values": {"r²SCAN_gap_without_the_coupling_eV": 2.9, "r²SCAN_gap_with_the_coupling_eV": 2.9, "valence_top_at": "Γ", "conduction_bottom_at": "Γ", "valence_spin_splitting_meV": 0, "valence_spin_splitting_coefficient_α_eV_Å": "under 0.05", "conduction_spin_splitting_meV": 0, "conduction_spin_splitting_coefficient_α_eV_Å": "under 0.05"}, "ground_state": {"method": "r²SCAN+rVV10", "program": "dft", "energy_above_hull_meV_per_atom": 230, "magnetic_order": "none"}, "notes_on_the_results": {"notes": ["Without the coupling, neither edge is a threefold level that lies clear of the other bands, so no split-off energy is given.", "Spins at the valence edge: the band's two branches lie within 1 meV of each other. Near Γ they have no splitting that is linear in k, or one with a coefficient under 0.05 eV Å.", "Spins at the conduction edge: the band's two branches lie within 1 meV of each other. Near Γ they have no splitting that is linear in k, or one with a coefficient under 0.05 eV Å."]}, "run_times": {"this_property": ["r²SCAN single point, 2 runs (70 atoms): 7 s (20 k-points) and 17 s (80 k-points) on 16 vCPUs (AMD EPYC).", "r²SCAN single point with band energies, 2 runs (70 atoms, 20 k-points): 10 s (bands at 5 k-points) and 37 s (bands at 66 k-points) on 16 vCPUs (AMD EPYC).", "r²SCAN+SOC single point with band energies (70 atoms, 20 k-points, with a search for the band edges over many further k-points): 3.8 min on 16 vCPUs (Intel Xeon).", "Together these used 79 vCPU-minutes."]}}